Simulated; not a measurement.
{"formula": "Cs2VCl4F2", "space_group": "C2/m", "property": "refractive index and optical absorption", "method": {"name": "r²SCAN+U+rVV10 by independent particles, moved to HSE06's gap, without excitons, local fields, phonons or spin–orbit coupling", "program": "dft", "known_error": "We have no test on magnets, and in our tests on 54 other crystals with direct gaps over 1.2 eV, it missed the refractive index measured below the gap by 3% on average."}, "notes": ["In a magnet one shift for all transitions is crude, and those within an ion's own shell, which colour many such crystals, are missing.", "The onsets share the error of HSE06's gap. In our tests on 44 magnetic insulators of 3d metals, HSE06 missed the measured gap, mostly an edge of absorption, by 0.7 eV on average, and was usually too wide.", "The remaining notes are on the crystal's structure and ground state.", "In our tests on five chlorides and bromides, the gap in r²SCAN with a U was up to 1.5 eV too narrow. We have tested no fluoride, whose gap may be several eV too narrow.", "r²SCAN+U+rVV10 can choose the wrong magnetic order, or give one to a crystal that really has none.", "A U can give moments to a compound with one d electron that really has none, as it does the metal SrVO₃, and VO₂, whose ions really pair."], "caution": "Some of these results are doubtful; see the notes after them.", "structure": {"cell": {"a": 11.602, "b": 7.106, "c": 5.697, "beta": 100.36}, "sites": [["Cs", "4i", 0.3332, 0, 0.669], ["V", "2a", 0, 0, 0], ["Cl", "8j", 0.0924, 0.2352, 0.8095], ["F", "4i", 0.1213, 0, 0.2413]], "relaxed_in": "r²SCAN+U+rVV10 (U = 1 eV on V)", "starting_structure": "a calculated one from the Alexandria database"}, "values": {"refractive_index_at_long_wavelengths": 1.76, "electronic_permittivity": 3.1, "refractive_index_at_589_nm": 1.8, "refractive_index_at_589_nm_by_polarisation": {"at 49° from a": 1.72, "along b": 1.84, "at 39° from c": 1.85}, "birefringence_at_long_wavelengths": 0.1, "birefringence_at_589_nm": 0.122, "abbe_number": 22, "onset_of_direct_absorption_at_1_per_μm_eV": 3.59, "onset_above_band_gap_eV": 0.5, "onset_of_direct_absorption_at_10_per_μm_eV": 3.89, "direct_absorption_at_589_nm_per_μm": 0, "efficiency_of_an_ideal_solar_cell_0.5_μm_thick_by_direct_absorption_percent": 1.5}, "ground_state": {"method": "r²SCAN+U+rVV10", "program": "dft", "energy_above_hull_meV_per_atom": 2, "magnetic_order": "antiferromagnetic", "kind_of_order_is_decided_in_this_method": false}, "notes_on_the_results": {"notes": ["Every transition is moved up by 1.45 eV, which makes the least direct gap 3.11 eV, as in HSE06. The band gap in HSE06 is 3.09 eV, and without phonons nothing is absorbed between the two.", "The transition across r²SCAN+U+rVV10's least direct gap is forbidden or nearly so: its Kane energy 2|p|²/m is under 0.01 eV. No transition at that point up to 3.0 eV higher has a mean Kane energy of 1 eV.", "Direct absorption that is under 1 per μm, but can still matter in a thick piece, begins at the least direct gap of 3.11 eV.", "Some polarisation reaches 1 per μm at 3.17 eV, but from 3.30 to 3.56 eV none does, and only at 3.73 eV do they all. The first polarisation lies at 19° from c and the last at 41° from a, 70° apart. In between, the strongest absorption falls back to 0.04 per μm, at 3.36 eV.", "Up to 10 eV, the mean ε₂, smoothed by 0.1 eV, has 6 peaks, of which the lowest in energy and the most prominent are 0.88 at 3.9 eV, 2.6 at 5.8 eV, 4.2 at 7.0 eV and 1.9 at 7.8 eV.", "Sunlight (AM1.5G) offers 1.4 mA/cm² above the band gap of 3.09 eV, of which a film 500 nm thick on a mirror, with no reflection at its front, absorbs 0.6. With only the radiative loss of a perfect absorber with that gap, a film's efficiency would be 1.5%.", "A weaker band lies below the main absorption, and the onset at 1 per μm may be either's.", "The remaining notes are on the crystal's structure and ground state.", "The magnetic order is undecided, since the lowest states are too close to rank with confidence.", "The gap depends on the order: in r²SCAN+U+rVV10 and on the same k-points, another state, with a net moment of 1.0 μB per formula unit, has a gap that is 0.06 eV narrower."]}, "run_times": {"this_property": ["HSE06 single point with band energies (18 atoms, 18 k-points, bands at 7 k-points, spin-polarised): 58 s on 16 vCPUs (Intel Xeon).", "r²SCAN+U+rVV10 single point with independent-particle optics (18 atoms, 126 k-points, 167 bands, k·p interpolation between the k-points, spin-polarised): 2.1 min on 16 vCPUs (Intel Xeon).", "r²SCAN+U+rVV10 single point with independent-particle optics (18 atoms, 126 k-points, 1 k-point for the optics, 42 empty bands, spin-polarised): 82 s on 16 vCPUs (Intel Xeon).", "Together these used 71 vCPU-minutes."]}}